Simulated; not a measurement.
{"title": "F₂ breaking the Si–O back bond of (*O)₃SiF, on α-cristobalite SiO₂(101) with 4.9 single silanols per nm²", "sort": "cleavage of a back bond", "process": "chemical etching, by neutral molecules or atoms in a vacuum, with no ions, light or solvent", "equation": "(*O)₃SiF + F₂(g) → (*O)₂SiF₂ + *OF", "notation": "A star marks an atom that is bound to the rest of the solid, a dot a dangling bond, and (g) one molecule or atom in the gas.", "surface": "α-cristobalite SiO₂(101) with 4.9 single silanols per nm². On the reacting Si atom, F took the place of OH.", "molecules": ["F₂, fluorine"], "series": [{"series": "A molecule breaks one of a surface atom's bonds (the proton's relay: none; the surface: α-cristobalite SiO₂(101) with 4.9 single silanols per nm²; the site: 1; the bond: to *O (a back bond); the atom's end groups: F; the atom's bonds to the solid: 3)", "what_changes": "the etchant", "here": "F₂"}, {"series": "A molecule breaks one of a surface atom's bonds (the etchant: F₂; the proton's relay: none; the atom's end groups: F; the atom's bonds to the solid: 3; the kind of bond: one to the solid)", "what_changes": "the surface and its site, and where an atom has unlike bonds the one that breaks", "here": "α-cristobalite SiO₂(101) with 4.9 single silanols per nm²; site 1; (*O)₃SiF; bond to *O (a back bond)"}, {"series": "A molecule breaks one of a surface atom's bonds (the etchant: F₂; the proton's relay: none; the surface: α-cristobalite SiO₂(101) with 4.9 single silanols per nm²; the site: 1; the atom's end groups at first: F; the kind of bond: one to the solid; the earlier steps' gas: HF)", "what_changes": "the number of earlier steps on that atom", "here": "0, (*O)₃SiF, bond to *O (a back bond)"}, {"series": "A molecule breaks one of a surface atom's bonds (the etchant: X₂; the proton's relay: none; the surface: α-cristobalite SiO₂(101) with 4.9 single silanols per nm²; the site: 1; the bond: to *O (a back bond); the atom's end groups: X; the atom's bonds to the solid: 3)", "what_changes": "the halogen X", "here": "F"}], "method": {"slab": "The slab was cut from the bulk crystal, with two sheets of tetrahedra. Its lowest layers are held at the bulk's places, and their cut bonds are capped with H. Its top was annealed with the learned potential PET-MAD-S 1.6, and r²SCAN+rVV10 then chose among several forms. For this record DFT relaxed all but the 40 held atoms of the slab's 111 (Si₃₂H₁₅O₆₃F), in a periodic cell of 12.86 by 12.86 Å at 99° (1.63 nm²) that is 22.5 Å high.", "dft": "Plane-wave PAW DFT, with a cutoff of 570 eV (around which the plane waves fade out), the Γ point alone, Gaussian smearing of 0.01 eV and a dipole correction. Each gas is one molecule in a box, at the same cutoff. Structures were converged on r²SCAN+rVV10's own forces, to 0.03 eV/Å unless a doubt says otherwise, by our optimiser, in which a learned potential only chooses the next point. Each energy is then a single point with a search for lower electronic states, magnetic ones included. The values in HSE06-D3(BJ), rev-vdW-DF2, RPBE and ωB97M-V are such single points on r²SCAN+rVV10's structures, and not those methods' own minima or saddles. RPBE has no dispersion term, so can put a state that dispersion binds, as it does a large adsorbed molecule, far too high.", "search": "Paths were searched with the potential PET-MAD (PET-MAD-S 1.6, learned from r²SCAN without spin), with D3(BJ) added. From 3 choices of reacting atoms it relaxed 169 poses with the bonds half made, tried to climb from 19 of them to saddles, and drove the bonds from 16 other starts, and found 8 paths, repeats included. 3 of the lowest paths were then tried in DFT. A path, or another reaction altogether, may exist. Beside those counts, a second search from 34 new starts, with another learned potential, offered DFT no further path. Paths that begin after some other reaction were refused. That was so for 9 of the first search's tries, so another reaction may come first. Products with no other broken bond were also sought from every side of the bond. In a further try DFT started again from 2 saddles of earlier searches, with the product at any like bond now counting. Of 2 starts, none gave the step's new bonds with no other change, and none took the etchant to another atom or bond.", "zero_point_terms": "They are harmonic, from the vibrations of 8 atoms at and around the reacting bonds, with all the others held.", "warnings": "The optimiser's points go through the program's interface for dynamics, which can warn of a trajectory's energy whenever the search jumps to an unrelated structure. A real change of electronic state at a given structure shows against its single point, and is then listed as a doubt."}, "known_errors": ["Where 17 saddles from the same search were set against experiments, mostly for small molecules on silicon and metals, r²SCAN+rVV10's energy from the gas was off by 0.38 eV on average (70% of their mean size), and too low in 16. Against seven measured activation energies of eliminations from silanes, halodisilanes and germanes in the gas, r²SCAN+rVV10 with zero-point terms was off by 0.18 eV on average (8%), and missed our mark on the changes between like reactions (0.28 eV off, or about 100% of their mean size). On those molecules ωB97M-V (7%) and CCSD(T) (5%) met our marks. The highest step of one atom's removal didn't predict the measured activation energies of eight whole etches of Si and SiO₂, and missed our mark. Three of those, all by halogens or their atoms, had a stage for which no path to a stable product was found, and the other five were off by 0.8 eV on average (about 80%).", "In a random 44 steps with a whole barrier, a harder search from another seed moved that by a mean 0.04 eV (3%), and lowered no highest saddle by over 0.05 eV, but in two it found only a barrier 0.3 or 0.5 eV (5 or 48%) higher. Of eight with a partial or stray path, it lowered one by 1.05 eV (75% of those barriers' mean). Of 11 with no barrier, it gave a saddle in one. ", "Energies are electronic ones, extrapolated to no smearing, with no zero-point, thermal or entropy terms and no spin–orbit coupling. They hold for this slab and coverage, and the slab's size wasn't varied for this case."], "doubts": ["In this step both of the molecule's halves form new bonds. A step in which one atom is taken and the rest escapes as a radical wasn't searched, and may be easier."], "reacting_bonds": {"mechanism_searched": "The reacting Si atom gains F, and the O atom from which it parts gains F.", "where_the_product's_search_began": "directly", "bonds_to_form": ["Si81–F112", "O57–F113"], "bonds_to_break": ["F112–F113", "Si81–O57"]}, "outcome": "No path for this step was found, so the barrier is unknown. The search ended thus: “The etchant had already reacted where the path began.” The product is the lowest that a separate search with the potential found, relaxed by DFT.", "values": [{"quantity": "barrier", "definition": "No path was found.", "eV": null}, {"quantity": "adsorption energy", "definition": "The energy of the adsorbed complex less that of the reactants apart. It's negative where the gas binds, before it reacts. Only places near the reacting sites were searched.", "eV": {"r²SCAN+rVV10": -0.23, "HSE06-D3(BJ)": -0.07, "rev-vdW-DF2": -0.22, "RPBE": 0.01, "ωB97M-V": -0.09}, "agreement": "The slab's 4 methods with dispersion agree on the sign, and span 0.16 eV, or 70% of r²SCAN+rVV10's value.", "zero_point_term_to_add_eV": {"r²SCAN+rVV10": 0.02}}, {"quantity": "reaction energy", "definition": "The energy of the surface after the step less that of the reactants apart. It's negative where the step releases energy.", "eV": {"r²SCAN+rVV10": -1.38, "HSE06-D3(BJ)": -1.11, "rev-vdW-DF2": -1.21, "RPBE": -0.69, "ωB97M-V": -1.3}, "agreement": "The slab's 4 methods with dispersion agree on the sign, and span 0.27 eV, or 20% of r²SCAN+rVV10's value. RPBE, without dispersion, has the same sign as r²SCAN+rVV10.", "zero_point_term_to_add_eV": {"r²SCAN+rVV10": 0.03}}], "states": {"about": "All of these are r²SCAN+rVV10's, unless a key names another method. An atom's number is its place in the cell, and a bonded neighbour is any atom within about 1.3 times the sum of the covalent radii, which at a saddle can be a mere contact. Energies count from the surface before the step, with any arriving gas far away. A slab's gap and edges are those of the whole thin slab at its k-points, surface states and underside included, so they aren't the material's own. Where a molecule has no bound empty level, its LUMO is a state of its box. The dipole is the whole cell's, and is positive where its positive end is on top.", "in_order": [{"state": "the surface before the step", "is": "a minimum", "lengths_Å": {"Si81–O57": 1.61}, "bonded_neighbours_Å": {"O57": "Si81 1.61, Si53 1.62", "Si81": "F111 1.57, O85 1.61, O57 1.61, O78 1.61"}, "bader_charges_e": {"O57": -1.68, "Si81": 3.37}, "gap_eV": {"r²SCAN+rVV10": 6.7, "HSE06-D3(BJ)": 7.78}, "band_edges_from_the_vacuum_eV": {"r²SCAN+rVV10": {"highest_filled": -8.22, "lowest_empty": -1.52}, "HSE06-D3(BJ)": {"highest_filled": -9.14, "lowest_empty": -1.36}}, "dipole_e_Å": -0.06, "angles_deg": {"Si81–O57–Si53": 141}}, {"state": "the arriving gas", "is": "a molecule of F₂", "lengths_Å": {"F112–F113": 1.4}, "bonded_neighbours_Å": {"F112": "F113 1.40", "F113": "F112 1.40"}, "bader_charges_e": {"F112": 0.0, "F113": 0.0}, "homo_lumo_gap_eV": {"r²SCAN+rVV10": 4.73, "HSE06-D3(BJ)": 7.19}}, {"state": "the adsorbed complex", "is": "a minimum off the path, the lowest that was found with the gas whole, which may lie at another site", "energy_eV": -0.23, "lengths_Å": {"F112–F113": 1.43, "F113–O97": 2.3, "F112–H102": 1.99}, "bonded_neighbours_Å": {"O97": "H101 0.96, Si73 1.62", "H102": "O98 0.96", "F112": "F113 1.43", "F113": "F112 1.43"}, "bader_charges_e": {"O97": -1.41, "H102": 0.63, "F112": -0.07, "F113": 0.01, "sum over the atoms from the gas": -0.06}, "gap_eV": {"r²SCAN+rVV10": 2.85, "HSE06-D3(BJ)": 4.61}, "dipole_e_Å": -0.13}, {"state": "the surface after the step", "is": "a minimum", "energy_eV": -1.38, "lengths_Å": {"Si81–F112": 1.57, "O57–F113": 1.45, "F112–F113": 3.75, "Si81–O57": 2.87}, "bonded_neighbours_Å": {"O57": "F113 1.45, Si53 1.68", "Si81": "F112 1.57, F111 1.58, O85 1.60, O78 1.60", "F112": "Si81 1.57", "F113": "O57 1.45"}, "bader_charges_e": {"O57": -0.66, "Si81": 3.39, "F112": -0.86, "F113": -0.22, "sum over the atoms from the gas": -1.08}, "gap_eV": {"r²SCAN+rVV10": 4.58, "HSE06-D3(BJ)": 6.53}, "band_edges_from_the_vacuum_eV": {"r²SCAN+rVV10": {"highest_filled": -8.2, "lowest_empty": -3.62}, "HSE06-D3(BJ)": {"highest_filled": -9.2, "lowest_empty": -2.67}}, "dipole_e_Å": -0.11}]}, "structures": {"about": "Positions in Å of the reacting groups and the atoms that hold them, with the vacuum along +z. The minima and saddles are r²SCAN+rVV10's. The slab is periodic in its plane, so two bonded atoms may be printed a cell apart.", "the surface before the step": "Si53 6.28 9.93 11.30; O57 5.28 11.15 11.67; O78 3.72 13.12 12.42; Si81 5.08 12.32 12.76; O85 6.33 13.33 12.83; F111 4.91 11.69 14.19", "the surface after the step": "Si53 6.37 9.80 11.31; O57 5.32 11.00 11.83; O78 3.66 13.24 12.43; Si81 4.85 13.29 13.49; O85 6.31 13.49 12.88; F111 4.54 14.49 14.47; F112 4.82 12.01 14.40; F113 4.22 10.79 10.91"}, "run_times": ["r²SCAN+rVV10 relaxation, with the learned potential PET-MAD choosing the steps, 16 runs (111 to 113 atoms): 30 to 133 s each on 16 vCPUs (AMD EPYC, Intel Xeon).", "r²SCAN+rVV10 single point, with a search for lower electronic states, 22 runs (111 to 113 atoms): 40 to 334 s each on 16 vCPUs (AMD EPYC, Intel Xeon).", "search for the lowest product with the learned potential PET-MAD and D3(BJ), 2 runs (113 atoms): 411 to 635 s each on 16 vCPUs (AMD EPYC).", "search for the step's paths with the learned potential PET-MAD and D3(BJ), 2 runs (113 atoms): 2,972 to 4,403 s each on 16 vCPUs (AMD EPYC).", "starts for a second search with the learned potential PET-MAD and D3(BJ), 2 runs (113 atoms): 386 to 407 s each on 8 vCPUs (AMD EPYC).", "searches for saddles and their ends with a learned potential, and not DFT, 2 runs (113 atoms): 64 to 196 s each on one shared H100.", "r²SCAN+rVV10 relaxation of a molecule in the DFT code, with the learned potential PET-MAD choosing the steps (2 atoms): 16 s on 8 vCPUs (AMD EPYC).", "r²SCAN+rVV10 single point of a molecule in the DFT code, with a search for lower electronic states (2 atoms): 18 s on 8 vCPUs (AMD EPYC).", "r²SCAN+rVV10 search for saddles and their ends in the DFT code, with the learned potential PET-MAD choosing the steps, 3 runs (113 atoms): 3,774 to 17,312 s each on 16 vCPUs (AMD EPYC).", "rev-vdW-DF2 single point of a molecule in the DFT code, with a search for lower electronic states (2 atoms): 8 s on 8 vCPUs (AMD EPYC).", "RPBE single point of a molecule in the DFT code, with a search for lower electronic states (2 atoms): 5 s on 8 vCPUs (AMD EPYC).", "HSE06-D3(BJ) single point of a molecule in the DFT code, with a search for lower electronic states (2 atoms): 14 s on 8 vCPUs (AMD EPYC).", "ωB97M-V single point of a molecule in the DFT code, with a search for lower electronic states (2 atoms): 33 s on 8 vCPUs (AMD EPYC).", "rev-vdW-DF2 single point, with a search for lower electronic states, 3 runs (111 to 113 atoms): 30 to 50 s each on 16 vCPUs (AMD EPYC).", "RPBE single point, with a search for lower electronic states, 3 runs (111 to 113 atoms): 22 to 38 s each on 16 vCPUs (AMD EPYC, Intel Xeon).", "HSE06-D3(BJ) single point, with a search for lower electronic states, 2 runs (111 to 113 atoms): 13 to 14 s each on one H200.", "ωB97M-V single point, with a search for lower electronic states (111 atoms): 25 s on one H200.", "ωB97M-V single point, with a search for lower electronic states, 2 runs (113 atoms): 27 to 29 s each on one H100.", "r²SCAN+rVV10 force constants by finite differences in the DFT code, 8 runs (111 to 113 atoms): 231 to 1,616 s each on 16 vCPUs (AMD EPYC, Intel Xeon).", "r²SCAN+rVV10 force constants by finite differences in the DFT code (2 atoms): 20 s on 8 vCPUs (AMD EPYC).", "HSE06-D3(BJ) single point, with a search for lower electronic states (113 atoms): 15 s on one H100.", "rev-vdW-DF2 single points on 3 structures in the DFT code, with a search for lower electronic states, 2 runs (113 atoms): 286 to 373 s each on 16 vCPUs (AMD EPYC).", "RPBE single points on 3 structures in the DFT code, with a search for lower electronic states, 2 runs (113 atoms): 265 to 374 s each on 16 vCPUs (AMD EPYC, Intel Xeon).", "HSE06-D3(BJ) single points on 3 structures in the DFT code, with a search for lower electronic states (113 atoms): 61 s on one H200.", "single points of a molecule or a capped cluster in HSE06-D3(BJ), ωB97M-V, r²SCAN+rVV10, in a triple-zeta basis, in the DFT code, 4 runs (2 to 13 atoms): 4 to 14 s each on 8 vCPUs (AMD EPYC).", "CCSD(T) of a molecule or a capped cluster in a triple-zeta basis, with MP2 in a quadruple-zeta one, in the DFT code, 3 runs (11 to 13 atoms): 15 to 75 s each on 16 vCPUs (AMD EPYC, Intel Xeon).", "CCSD(T) of a molecule or a capped cluster in a triple-zeta basis, with MP2 in a quadruple-zeta one, in the DFT code (2 atoms): 6 s on 8 vCPUs (AMD EPYC).", "search for open lines to the bond with the learned potential PET-MAD and D3(BJ) (113 atoms): 716 s on 16 vCPUs (Intel Xeon).", "r²SCAN+rVV10 search for a direct attack in the DFT code, with the learned potential PET-MAD choosing the steps, 2 runs (113 atoms): 80 to 89 s each on 16 vCPUs (AMD EPYC).", "search for an intact product with the learned potential PET-MAD and D3(BJ) (113 atoms): 641 s on 16 vCPUs (AMD EPYC).", "HSE06-D3(BJ) single points on 3 structures in the DFT code, with a search for lower electronic states (113 atoms): 56 s on one H100."]}